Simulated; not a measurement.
{"formula": "SrCuZn2F8", "space_group": "Cmmm", "property": "refractive index and optical absorption", "method": {"name": "r²SCAN by independent particles, moved to HSE06's gap, without excitons, local fields, phonons or spin–orbit coupling", "program": "dft", "known_error": "We have no test on magnets, and in our tests on 54 other crystals with direct gaps over 1.2 eV, it missed the refractive index measured below the gap by 3% on average."}, "notes": ["The onsets share the error of HSE06's gap. In our tests on 44 magnetic insulators of 3d metals, HSE06 missed the measured gap, mostly an edge of absorption, by 0.7 eV on average, and was usually too wide.", "Coordinates of k are in the reciprocal axes of the conventional cell.", "The remaining notes are on the crystal's structure and ground state.", "r²SCAN can choose the wrong magnetic order, or give one to a crystal that really has none."], "caution": "Some of these results are doubtful; see the notes after them.", "structure": {"cell": {"a": 6.792, "b": 7.23, "c": 6.528}, "sites": [["Sr", "2a", 0, 0, 0], ["Cu", "2d", 0, 0, 0.5], ["Zn", "4l", 0, 0.5, 0.2675], ["F", "4i", 0, 0.3321, 0], ["F", "4j", 0, 0.3137, 0.5], ["F", "8o", 0.2028, 0, 0.2913]], "relaxed_in": "r²SCAN", "starting_structure": "a calculated one from the Alexandria database"}, "values": {"refractive_index_at_long_wavelengths": 1.46, "electronic_permittivity": 2.13, "refractive_index_at_589_nm": 1.47, "refractive_index_at_589_nm_by_polarisation": {"along a": 1.48, "along b": 1.43, "along c": 1.49}, "birefringence_at_long_wavelengths": 0.052, "birefringence_at_589_nm": 0.054, "abbe_number": 88, "onset_of_direct_absorption_at_1_per_μm_eV": 6.35, "onset_above_band_gap_eV": 1.92, "onset_of_direct_absorption_at_10_per_μm_eV": 6.71, "direct_absorption_at_589_nm_per_μm": 0, "efficiency_of_an_ideal_solar_cell_0.5_μm_thick_by_direct_absorption_percent": 0.0}, "ground_state": {"method": "r²SCAN", "program": "dft", "energy_above_hull_meV_per_atom": 93, "magnetic_order": "ferromagnetic", "kind_of_order_is_decided_in_this_method": false}, "notes_on_the_results": {"notes": ["Every transition is moved up by 3.34 eV, which makes the least direct gap 4.50 eV, as in HSE06. The band gap in HSE06 is 4.43 eV, and without phonons nothing is absorbed between the two.", "The transition across r²SCAN's least direct gap, at a point near k = (0, 0.44, 0.5), is forbidden or nearly so: its Kane energy 2|p|²/m is under 0.01 eV. No transition at that point up to 3.0 eV higher has a mean Kane energy of 1 eV.", "Direct absorption that is under 1 per μm, but can still matter in a thick piece, begins at the least direct gap of 4.50 eV.", "Some polarisation reaches 1 per μm at 5.74 eV, and each has done so by 7.37 eV. But they don't all reach it at once until 7.59 eV. By axis, it is first reached at 5.74 eV along a, 7.36 eV along b and 6.33 eV along c.", "Up to 11 eV, the mean ε₂, smoothed by 0.1 eV, has peaks of 0.79 at 6.8 eV, 0.52 at 7.9 eV and 0.47 at 8.6 eV.", "The shift exceeds the gap that it corrects, so the strength of the absorption near the edge is uncertain. Where that absorption is strong, the index is uncertain too, even at long wavelengths. In a magnet one shift for all transitions is crude, and those within an ion's own shell, which colour many such crystals, are missing.", "The remaining notes are on the crystal's structure and ground state.", "The magnetic order is undecided, since the lowest states are too close to rank with confidence.", "The gap depends on the order: in r²SCAN and on the same k-points, another state, with opposed spins and no net moment, has a gap that is 0.09 eV wider.", "Without a U, the gap in r²SCAN of a compound with moments on an open d shell can be several times too narrow."]}, "run_times": {"this_property": ["HSE06 single point with band energies (12 atoms, 54 k-points, bands at 6 k-points, spin-polarised): 22 s on 16 vCPUs (AMD EPYC).", "r²SCAN single point with independent-particle optics (12 atoms, 256 k-points, 96 bands, k·p interpolation between the k-points, spin-polarised): 1.9 min on 4 vCPUs (AMD EPYC).", "r²SCAN single point with independent-particle optics (12 atoms, 256 k-points, 1 k-point for the optics, 21 empty bands, spin-polarised): 59 s on 4 vCPUs (AMD EPYC).", "Together these used 17 vCPU-minutes."]}}